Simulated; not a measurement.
{"step": "a step that breaks H259–H260 and forms Si158–H259 and O197–H260, which the search gave in place of Si–O + H₂ → Si–H + H–O", "site": "one of the stack's own Si–O bonds", "place": "0.7 Å into the amorphous SiO₂ from interface 1, Si(001) under SiO₂", "stack": "SiO₂ on Si(001)", "model": "The clean cell has 258 atoms and is 12.2 × 12.2 Å in the plane. It repeats 18 Å of Si and 12 Å of amorphous SiO₂, with no vacuum. In the plane the Si has r²SCAN's lattice constant (a = 5.444 Å). The film is one small, fully bonded network of about 2.3 g/cm³, which stands in for the glass. The channel's atoms with one, two and three bonds to O number 2, 6 and 2 at interface 1, and 4, 5 and 2 at interface 2. The cell is one of 48 networks that were annealed by switching bonds under a model of springs, with six H atoms on chosen sorts of site. The learned potential PET-MAD relaxed the lowest, and r²SCAN chose among eight for a low energy, a clean gap, a small field in the channel and a usual density. The cell was aged until 47 anneals and pushes with PET-MAD proposed nothing that r²SCAN put 0.01 eV lower. r²SCAN then relaxed its atoms and its period. A real interface has many local structures, and this is only one.", "method": "Plane-wave PAW DFT in our DFT code, with waves that fade out about a cutoff of 510 eV and end at 561, the one k-point (¼, ¼, ¼) and 0.01 eV of Gaussian smearing. A model of springs sketched routes for this step, with its possible partners and the sides from which they meet. PET-MAD and another learned potential followed those, and proposed 2 routes. The meta-GGA r²SCAN took a single point at each one's top, and relaxed the ends of each, with all atoms free in a fixed lattice. It ran a climbing-image nudged elastic band of five inner images on 1 of them. The screened hybrid HSE06 then relaxed that route's ends and band again. The values in the double range-separated hybrid HISS are single points on HSE06's structures. The values in r²SCAN+rVV10 and the GGA RPBE are single points on r²SCAN's structures. The periodic images of each stage's fitted dipole are removed by this study's own model of layered dielectrics. Every functional's start, top and end were solved with a search for lower electronic states. This is one step at one site of one model, and another mechanism can be lower. The energies have no vibrations, tunnelling or temperature.", "known_errors": "Against 10 measured activation energies of H₂'s reaction with dangling bonds and of the H's loss, with zero-point terms, HSE06 was 0.35 eV off on average (16% of their size). That missed our marks, but beat predicting no change between like cases. The others' mean misses were: HISS 0.36 eV (17%), r²SCAN 0.39 eV (18%). At the Si and Ge of a channel, its barriers counted from H₂ in the gas were on average 0.33 eV too low (21%), and its energies to free an H atom 0.48 eV too high (18%). Some of the measured barriers count from H₂ dissolved in the oxide, which could move that first error by 0.1 eV (6%) either way. Those are all in Si, SiGe, SiC or SiO₂, and no other material's, passivant's or step's energy was checked. In 162 cases drawn at random, a wider search from another seed found a top over 0.1 eV lower in r²SCAN for 11, by up to 1.05 eV (65% of its barrier). In 124 cases, VASP's r²SCAN barrier on the same structures differed by 0.01 eV on average (0.9%).", "notes": ["The path was begun for the named step, so a more direct one between these ends can be much lower.", "In HSE06 and r²SCAN the step between the relaxed ends differs from its name, as Si158–O197 is bonded at both ends."], "conventions": "The reaction energy is the end's less the start's. Each is this route's own local minimum, with the reactants or the products side by side, and their lowest form can lie well under it. Atoms keep their numbers in the clean stack, but for added ones and the site's own H, which follow those, and z runs across the layers. Each near atom is given in one periodic image, so a bond may cross the cell's edge. An IAO charge is an atom's charge in our DFT code's intrinsic atomic orbitals.", "bonds_in_HSE06": {"broken": ["H259–H260"], "formed": ["Si158–H259", "O197–H260"]}, "barrier_eV": {"HSE06": 2.21, "HISS": 2.4, "r²SCAN": 2.29, "r²SCAN+rVV10": 2.28, "RPBE": 2.09}, "reverse_barrier_eV": {"HSE06": 0.63, "HISS": 0.67, "r²SCAN": 0.58, "r²SCAN+rVV10": 0.58, "RPBE": 0.69}, "reaction_energy_eV": {"HSE06": 1.59, "HISS": 1.73, "r²SCAN": 1.71, "r²SCAN+rVV10": 1.7, "RPBE": 1.4}, "eV over the neutral site alone and H₂ in the gas": {"start": {"HSE06": 0.36, "HISS": 0.3, "r²SCAN": 0.27, "r²SCAN+rVV10": 0.17, "RPBE": 0.65}, "top": {"HSE06": 2.57, "HISS": 2.71, "r²SCAN": 2.56, "r²SCAN+rVV10": 2.45, "RPBE": 2.74}, "end": {"HSE06": 1.94, "HISS": 2.03, "r²SCAN": 1.98, "r²SCAN+rVV10": 1.87, "RPBE": 2.06}}, "agreement_of_the_functionals": {"spread_of_the_barrier": "0.31 eV, or 14% of HSE06's barrier", "all_give_the_reaction_energy_one_sign": true}, "paths": {"HSE06": {"distance_along_it_angstrom": [0.0, 0.75, 1.81, 2.85, 3.73, 4.55, 5.57], "uncorrected_energy_eV": [0.0, 0.02, 0.31, 2.21, 1.76, 1.67, 1.59], "lengths_angstrom": {"Si158–O197": [1.6, 1.6, 1.61, 1.75, 1.84, 1.96, 2.1], "Si158–H259": [2.87, 2.84, 2.42, 1.67, 1.5, 1.48, 1.47], "O197–H260": [2.85, 2.44, 1.92, 1.1, 0.97, 0.96, 0.96], "H259–H260": [0.74, 0.74, 0.74, 1.18, 2.03, 2.14, 2.38]}}, "r²SCAN": {"distance_along_it_angstrom": [0.0, 0.89, 2.18, 3.32, 4.13, 5.21, 6.02], "uncorrected_energy_eV": [0.0, 0.02, 0.27, 2.29, 1.87, 1.76, 1.71], "lengths_angstrom": {"Si158–O197": [1.61, 1.61, 1.61, 1.75, 1.83, 1.98, 2.09], "Si158–H259": [2.89, 2.9, 2.5, 1.66, 1.5, 1.48, 1.47], "O197–H260": [2.87, 2.66, 1.96, 1.1, 0.97, 0.97, 0.97], "H259–H260": [0.74, 0.74, 0.74, 1.2, 2.03, 2.16, 2.37]}}}, "hydrogen's_vibrations_in_r²SCAN": {"moving_atoms_with_all_others_held": ["H259", "H260"], "harmonic_modes_per_cm": {"start": [183, 259, 351, 443, 563, 4486], "top": ["1021i", 750, 1105, 1203, 1673, 2177], "end": [555, 701, 961, 1132, 2204, 3641], "H₂ in the gas": [4437]}, "zero_point_energy_to_add_eV": {"barrier": {"H": 0.039, "D": 0.027}, "top_over_H₂_in_the_gas": {"H": 0.15, "D": 0.11}, "reverse_barrier": {"H": -0.142, "D": -0.1}, "reaction_energy": {"H": 0.18, "D": 0.128}}}, "rates": {"about": "Estimates as (kT/h) exp(−barrier/kT), with any zero-point term above, and with no entropy or tunnelling. They are for atoms that already lie as at that end, so the supply of a reactant isn't in them. A barrier under 0.15 eV has none, nor has a path with no top between its ends, or an end that is held or that lies over a dip. The isotope ratio is from the harmonic partition functions of the modes above. An error of 0.1 eV is a factor of 18 at 125 °C, and of 6 at 400 °C.", "forward at 125 °C": {"log10_per_second": {"HSE06": -15.5, "HISS": -18.0, "r²SCAN": -16.6, "r²SCAN+rVV10": -16.4, "RPBE": -14.0}, "spread_in_decades": 4.0, "rate_over_that_with_D_for_every_moving_H": 1.6}, "forward at 400 °C": {"log10_per_second": {"HSE06": -3.7, "HISS": -5.1, "r²SCAN": -4.3, "r²SCAN+rVV10": -4.2, "RPBE": -2.8}, "spread_in_decades": 2.3, "rate_over_that_with_D_for_every_moving_H": 1.8}, "reverse at 125 °C": {"log10_per_second": {"HSE06": 6.7, "HISS": 6.2, "r²SCAN": 7.4, "r²SCAN+rVV10": 7.4, "RPBE": 6.0}, "spread_in_decades": 1.4, "rate_over_that_with_D_for_every_moving_H": 3.9}, "reverse at 400 °C": {"log10_per_second": {"HSE06": 9.5, "HISS": 9.2, "r²SCAN": 9.9, "r²SCAN+rVV10": 9.9, "RPBE": 9.0}, "spread_in_decades": 0.9, "rate_over_that_with_D_for_every_moving_H": 2.5}}, "electrons_in_HSE06": {"gap of Si, eV": 1.13, "start": {"iao_charges": {"H259": -0.02, "H260": 0.02, "Si158": 1.82, "O197": -0.9}}, "top": {"iao_charges": {"H259": -0.27, "H260": 0.36, "Si158": 1.66, "O197": -0.8}}, "end": {"iao_charges": {"H259": -0.18, "H260": 0.42, "Si158": 1.52, "O197": -0.77}}}, "ends_in_HSE06": {"start": [{"atom": "H259", "bonds_angstrom": {"H260": 0.738}}, {"atom": "H260", "bonds_angstrom": {"H259": 0.738}}, {"atom": "Si158", "bonds_angstrom": {"O225": 1.594, "O197": 1.604, "O238": 1.607, "O189": 1.614}, "bond_angles_degrees": [103.7, 107.1, 110.6, 111.5, 111.6, 112.0]}, {"atom": "O197", "bonds_angstrom": {"Si158": 1.604, "Si130": 1.631}, "bond_angles_degrees": [130.3]}], "end": [{"atom": "H259", "bonds_angstrom": {"Si158": 1.472}}, {"atom": "H260", "bonds_angstrom": {"O197": 0.964}}, {"atom": "Si158", "bonds_angstrom": {"H259": 1.472, "O225": 1.616, "O238": 1.648, "O189": 1.659, "O197": 2.096}}, {"atom": "O197", "bonds_angstrom": {"H260": 0.964, "Si130": 1.699, "Si158": 2.096}, "bond_angles_degrees": [108.1, 109.1, 111.5]}]}, "near_atoms_in_HSE06_angstrom": {"start": {"H260": [-1.37, -0.79, 1.12], "O197": [0.66, -0.14, -0.77], "H259": [-0.89, -0.88, 1.67], "Si158": [1.06, -1.62, -0.3], "Si130": [0.59, 0.52, -2.26], "O225": [1.84, -1.61, 1.09], "O181": [0.09, 2.01, -1.88], "O238": [-0.22, -2.59, -0.26], "O195": [-2.79, -0.29, -1.19], "O189": [2.02, -2.15, -1.49], "O255": [-2.88, 0.97, 1.08], "O243": [0.78, -0.19, 3.03], "Si165": [2.09, -0.96, 2.54], "Si172": [-3.63, 0.78, -0.33], "O230": [-1.42, 1.12, 3.36], "Si159": [-2.53, 1.79, 2.43], "Si120": [-0.95, -0.52, -3.7], "Si126": [-2.71, -1.33, -2.46], "Si153": [-0.98, -3.83, 0.44], "O203": [-2.22, -3.3, 1.3], "Si152": [-0.24, 0.36, 4.13], "O202": [-2.37, -2.86, -2.0], "O140": [3.3, 0.11, 2.52], "Si111": [2.57, 0.62, -3.57], "Si121": [2.23, -3.6, -2.19], "O183": [4.59, 0.48, -0.98], "Si156": [-3.34, -2.99, 2.39], "O245": [-2.84, -2.11, 3.65], "O226": [-0.9, -0.86, 4.98], "O196": [2.59, -4.6, -0.95]}, "top, those over 0.1 Å from the start": {"H260": [0.0, 0.0, 0.0], "O197": [0.75, -0.01, -0.81], "H259": [-0.24, -0.83, 0.8], "Si158": [0.91, -1.6, -0.12], "Si130": [0.62, 0.57, -2.39], "O225": [1.98, -1.67, 1.09], "O238": [-0.15, -2.82, -0.35], "O189": [1.89, -2.03, -1.43], "O243": [0.8, -0.29, 3.04], "O140": [3.33, 0.04, 2.61], "Si121": [2.16, -3.48, -2.1], "O196": [2.59, -4.5, -0.89]}, "end, those over 0.1 Å from the start": {"H260": [1.11, 0.91, -0.15], "O197": [1.43, 0.24, -0.78], "H259": [-0.47, -0.87, -0.19], "Si158": [0.76, -1.67, -0.26], "Si130": [0.84, 0.61, -2.32], "O225": [1.69, -1.69, 1.06], "O238": [0.01, -3.15, -0.28], "O189": [1.69, -1.98, -1.6], "O255": [-2.82, 0.87, 1.09], "O243": [0.64, -0.2, 2.94], "Si165": [1.97, -0.99, 2.48], "O230": [-1.55, 1.03, 3.47], "Si120": [-0.84, -0.52, -3.59], "Si153": [-1.07, -4.04, 0.46], "O203": [-2.21, -3.18, 1.21], "O140": [3.16, 0.09, 2.4], "Si111": [2.7, 0.71, -3.7], "Si121": [2.13, -3.47, -2.14], "O196": [2.65, -4.4, -0.89]}}, "run_times": ["r²SCAN relaxation in our DFT code (258 atoms): 66 s on 16 vCPUs (AMD EPYC).", "r²SCAN single point with a search for lower states in our DFT code, 2 runs (258 to 260 atoms): 119 to 207 s each on 16 vCPUs (AMD EPYC, AMD EPYC 9755).", "sketches of the reaction's routes from a model of springs: 3 s on 2 vCPUs (Intel Xeon).", "searches for saddles and their ends with a learned potential, and not DFT (260 atoms): 23 s on one shared H100.", "r²SCAN single point in our DFT code, 2 runs (260 atoms): 67 to 87 s each on 16 vCPUs (AMD EPYC 9755, Intel Xeon).", "r²SCAN relaxation of a reaction's end in our DFT code, 4 runs (260 atoms): 107 to 190 s each on 16 vCPUs (AMD EPYC, Intel Xeon).", "search of the reaction's routes with the learned potential PET-MAD (260 atoms): 753 s on 16 vCPUs (Intel Xeon).", "r²SCAN elastic band in our DFT code (260 atoms): 2,663 s on 16 vCPUs (AMD EPYC 9755).", "r²SCAN single point with a search for lower states in our DFT code, 2 runs (260 atoms): 11 s each on one H100.", "HSE06 relaxation in our DFT code (258 atoms): 20 s on one H100.", "HSE06 single point with a search for lower states in our DFT code (258 atoms): 34 s on one H200.", "HSE06 relaxation of a reaction's end in our DFT code, 2 runs (260 atoms): 391 to 676 s each on 16 vCPUs (Intel Xeon).", "HSE06 elastic band in our DFT code (260 atoms): 103 s on one H100.", "HSE06 single point with a search for lower states in our DFT code, 2 runs (260 atoms): 34 s each on one H100.", "HSE06 single point with a search for lower states in our DFT code (260 atoms): 957 s on 32 vCPUs (Intel Xeon).", "HISS single point with a search for lower states in our DFT code, 2 runs (260 atoms): 775 to 782 s each on 32 vCPUs (AMD EPYC).", "HISS single point with a search for lower states in our DFT code (258 atoms): 60 s on one H200.", "HISS single point with a search for lower states in our DFT code (260 atoms): 49 s on one H100.", "RPBE single point with a search for lower states in our DFT code (260 atoms): 10 s on one H100.", "RPBE single point with a search for lower states in our DFT code, 3 runs (258 to 260 atoms): 65 to 193 s each on 16 vCPUs (AMD EPYC, Intel Xeon).", "r²SCAN+rVV10 single point with a search for lower states in our DFT code, 4 runs (258 to 260 atoms): 100 to 804 s each on 16 vCPUs (AMD EPYC, Intel Xeon).", "r²SCAN displacements of hydrogen in our DFT code, 3 runs (260 atoms): 510 to 2,234 s each on 16 vCPUs (Intel Xeon, Intel Xeon 6975P-C)."]}